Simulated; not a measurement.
{"formula": "ScAlN2", "space_group": "Pmc2_1", "property": "barrier to an atom's migration", "of": {"atom": "N", "mechanism": "interstitial", "path": "the easiest"}, "method": {"name": "HSE06 in a supercell, on paths from nudged elastic bands in the learned potential PET-MAD", "program": "The DFT code, with UPET 0.3.1 and ASE 3.30 for the paths", "known_error": "In our tests on 21 barriers of charged defects in insulators, nearly all of them vacancies, HSE06 missed the measured one by 0.16 eV on average and was too low in 17, where r²SCAN missed by 0.13 eV; none of those defects was neutral."}, "notes": ["The barrier is the least energy, above the lowest form of one isolated interstitial, at which the hops that were found join into an endless path. The energy to make the interstitial, its binding to other defects, and zero-point motion are left out.", "The supercell has 64 atoms and repeats every 9.9 Å, with the crystal's lattice held. The supercell is neutral, but its interstitial may pass charge to the crystal's bands, and a real one may be charged. The lattice is r²SCAN's, and HSE06's own could give another barrier.", "The potential's own values, the hops' lengths and the size corrections come from structures that the learned potential PET-MAD relaxed and DFT didn't. The potential was trained on r²SCAN.", "Each energy has its own size correction, for the strain between the defect and its periodic copies, which the potential finds in a cell of 256 atoms.", "HSE06 samples the supercell's whole zone with one special k-point.", "For such a defect a potential can be much farther from DFT than for a simple ion in a salt.", "An element's sites are numbered in the order in which the structure lists them.", "Fixed settings of the search for hops, unless a run says otherwise: BFGS relaxes the defect's forms to 0.015 eV/Å or for 150 steps, whichever comes first. A band starts with 5 to 9 images between its ends, and has springs of 1 eV/Å² and the improved tangent. FIRE moves it to 0.3 eV/Å or for 25 steps, and then, with its top image climbing and looser limits for the others, to 0.04 eV/Å or for 80 steps. A band that passes a resting place is split there. A top image that hasn't settled is then moved on its own, by BFGS. A hop is given up if its ends relax to other places, if over 0.12 eV/Å is left on its top image, or if an atom jumps over 2.2 Å between images. In a larger cell BFGS relaxes each form and saddle to 0.01 eV/Å or for 110 steps, with a saddle kept from moving along its band. Any band still running 120 minutes into the search is stopped, and so is any relaxation at 180 minutes.", "Fixed settings of DFT's correction of a hop: it takes up to 10 quasi-Newton steps, which start from the potential's force constants and move no atom over 0.2 Å. They end once the next is predicted to change the energy by under 0.02 eV, or 0.06 after the last that is allowed, and that change is added. A saddle whose first forces reach 0.15 eV/Å (rms) is also tested by a step off it, if any step is left. HSE06 takes its own such steps after the semilocal functional's, from that one's geometry and force constants wherever it has settled the cell.", "The remaining notes are on the crystal's structure and ground state.", "The gap in r²SCAN is typically 20 to 30% too narrow, by our tests."], "caution": "Some of these results are doubtful; see the notes after them.", "structure": {"cell": {"a": 3.323, "b": 5.904, "c": 4.952}, "sites": [["Sc", "2a", 0, 0.1755, 0], ["Al", "2b", 0.5, 0.3403, 0.4814], ["N", "2a", 0, 0.1831, 0.5643], ["N", "2b", 0.5, 0.3594, 0.1015]], "relaxed_in": "r²SCAN", "starting_structure": "an ordered model of a disordered alloy, made by putting other elements into a structure from the Materials Project or the Crystallography Open Database and relaxing it with the learned potential PET-OMat"}, "values": {"barrier_eV": 1.36, "path_crosses_the_crystal": "along a", "hops_calculated_in_DFT": [{"between": "form A and form B", "atoms_move_by_Å": [2.89, 0.77, 0.76], "saddle_above_the_lowest_form_eV": 1.36}], "energy_above_the_lowest_form_eV": {"form A": 0.0, "form B": 1.36}, "size_correction_in_the_barrier_eV": 0.1, "by_the_learned_potential_alone": {"barrier_eV": 1.14, "energies_along_the_limiting_hop_without_size_correction_eV": [0.0, 0.02, 0.02, 0.01, 0.35, 0.54, 1.04]}}, "ground_state": {"method": "r²SCAN", "program": "dft", "energy_above_hull_meV_per_atom": 197, "magnetic_order": "none"}, "notes_on_the_results": {"notes": ["As the potential relaxes it, without DFT, the interstitial can rest in several forms. Form A is a pair of N atoms 1.41 Å apart, in place of one on a site of N1. Form B, which is 1.14 eV higher, is at (0.50, 0.61, 0.45), with 1 Al at 1.84 Å, 2 Sc at 2.15 Å and 1 N at 1.36 Å. Form C, which is 1.55 eV higher, is at (0.50, 0.73, 0.39), with 1 Al at 1.91 Å, 2 Sc at 1.95 Å and 1 N at 1.40 Å. Form D, which is 1.97 eV higher, is at (0.50, 0.14, 0.18), with 1 Al at 2.00 Å, 2 Sc at 2.01 Å and 1 N at 1.43 Å.", "In the potential the limiting hop only rises, with no saddle, so its top is the interstitial at its upper end.", "For comparison, r²SCAN by the DFT code puts the limiting saddle 1.34 eV above the same form of the interstitial, with the same correction for the cell's size, where HSE06 has 1.36.", "The supercell's net moment is 1.0 μB with the interstitial at rest, and 1.0 at the saddle. Each was started from one pattern of spins, and other states of the spins or orbitals, which weren't searched, could shift the barrier.", "On the interstitial as r²SCAN had relaxed it, HSE06 found forces of 0.27 eV/Å (rms), and took 1 step, which moved atoms by up to 0.03 Å. On the saddle as r²SCAN had relaxed it, HSE06 found forces of 0.21 eV/Å (rms), and took 1 step, which moved atoms by up to 0.03 Å.", "In the supercell the potential has 1.04 eV for the saddle that limits its own easiest path, and on the same structures, with no atom moved, a second potential, PET-OMat, has 1.05 eV.", "The search follows a limited number of forms and hops, and can miss a lower path. Of 23 candidate hops, 3 were followed to a saddle.", "The remaining notes are on the crystal's structure and ground state.", "Another structure of this formula, one from the Materials Project in space group Pna2_1, lies 20 meV per atom below the crystal."]}, "run_times": {"this_property": ["HSE06 single point, 7 runs: from 9 s (8 atoms, 32 k-points) to 60 s (65 atoms, 1 k-point, spin-polarised) on 16 vCPUs (AMD EPYC), summing to 5.7 min.", "r²SCAN single point, 10 runs: from 4 s (8 atoms, 32 k-points) to 27 s (65 atoms, 1 k-point, spin-polarised) on 4 vCPUs (AMD EPYC), summing to 3.4 min.", "The learned potential PET-MAD, relaxations and nudged elastic bands for an interstitial's hops (65 atoms, at least 3 paths, minima and saddles relaxed again with 257 atoms): 2.0 h on 16 vCPUs (Intel Xeon).", "The learned potential PET-MAD, finite-difference Hessian to precondition DFT's steps, 3 runs (65 atoms): 37 to 45 s each on 4 vCPUs (Intel Xeon), summing to 2.0 min.", "Together these used 34 vCPU-hours."]}}